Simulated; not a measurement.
{"formula": "Sc12MgAl3", "space_group": "P4/mmm", "property": "magnetic ordering temperature, exchange couplings and magnons", "method": {"name": "r²SCAN linear response, with a classical Monte Carlo", "program": "The DFT code and UppASD 6.0.2"}, "notes": ["The spins are turned slightly, with all the electrons free to relax, and the energy is mapped on E = −Σ J e·e over pairs of unit vectors, so a positive J favours parallel spins.", "The response is on a k-mesh of 363 points, with 172 empty bands and a smearing of 0.1 eV.", "The Curie–Weiss temperature is much rougher than an ordering temperature, and can have the wrong sign where couplings compete.", "A coupling's neighbours are the number of such pairs that an atom of its first site has, on average.", "An element's sites are numbered as they come in the structure.", "The remaining notes are on the crystal's structure and ground state.", "r²SCAN can give a metal moments that are too large, or that the real one lacks, and can choose the wrong order."], "caution": "Some of these results are doubtful; see the notes after them.", "structure": {"cell": {"a": 4.467, "c": 18.04}, "sites": [["Sc", "1a", 0, 0, 0], ["Sc", "1b", 0, 0, 0.5], ["Sc", "2g", 0, 0, 0.2548], ["Sc", "4i", 0, 0.5, 0.1339], ["Sc", "4i", 0, 0.5, 0.3777], ["Mg", "1c", 0.5, 0.5, 0], ["Al", "1d", 0.5, 0.5, 0.5], ["Al", "2h", 0.5, 0.5, 0.2542]], "relaxed_in": "r²SCAN", "starting_structure": "a calculated one from the Alexandria database"}, "values": {"curie_temperature_K": 225, "mean_field_temperature_K": 362, "curie_weiss_temperature_K": 355, "model_keeps_the_order": true, "magnon_bandwidth_meV": 951, "mean_spins_within_spheres_μB": {"Sc2": 0.47, "Sc3": 0.47, "Sc4": 0.4, "Sc5": 0.42}, "chief_couplings": [{"pair": "Sc3–Sc4", "distance_Å": 3.12, "neighbours": 4, "J_meV": 16.2}, {"pair": "Sc3–Sc4", "distance_Å": 7.36, "neighbours": 4, "J_meV": -2.0}, {"pair": "Sc2–Sc5", "distance_Å": 3.14, "neighbours": 8, "J_meV": 16.9}, {"pair": "Sc3–Sc5", "distance_Å": 3.15, "neighbours": 4, "J_meV": 14.7}, {"pair": "Sc4–Sc4", "distance_Å": 3.16, "neighbours": 4, "J_meV": 14.2}, {"pair": "Sc5–Sc5", "distance_Å": 3.16, "neighbours": 4, "J_meV": 14.5}, {"pair": "Sc5–Sc5", "distance_Å": 4.47, "neighbours": 2, "J_meV": -11.9}, {"pair": "Sc5–Sc5", "distance_Å": 4.47, "neighbours": 2, "J_meV": 3.1}, {"pair": "Sc2–Sc3", "distance_Å": 4.42, "neighbours": 2, "J_meV": -14.1}]}, "ground_state": {"method": "r²SCAN", "program": "dft", "energy_above_hull_meV_per_atom": 42, "magnetic_order": "ferromagnetic", "kind_of_order_is_decided_in_this_method": false}, "notes_on_the_results": {"notes": ["In this calculation it is a metal. The moment on Sc1 (0.25 μB) counts as induced, and not as a spin.", "All of one atom's couplings add up to: Sc2 +109, Sc3 +113, Sc4 +73.2, Sc5 +91.4 meV. The model fades them out between 7 and 14 Å, and each sum is of the faded ones, though the chief couplings are given whole.", "In the model this order is stable against every small turn, so no spiral, canting or other order lies lower.", "Moments this small change their size as they turn, which the model leaves out, so the temperatures may be wrong by a factor of two or more. Couplings that oppose this order cancel 45% of those that favour it. The Monte Carlo's figure is sensitive to errors in that share.", "The magnons are from linear spin-wave theory without anisotropy, and the stiffness D of ħω = Dq² is 533 meV Å², the geometric mean of three principal values that run from 390 to 620. That is an exchange stiffness A of 4.1 pJ/m. The stiffness is for the crystal's own net moment, which is 1.49 times the sum of the model's spins. But the long waves depend too much on distant couplings for that to be given as a value. The higher magnons would be broadened by the electrons' spin flips. The model holds these small moments at a fixed size, so its magnons may be far off.", "The remaining notes are on the crystal's structure and ground state.", "The magnetic order is undecided, since the lowest states are too close to rank with confidence."]}, "run_times": {"this_property": ["r²SCAN single point (16 atoms, 36 k-points, spin-polarised, light settings): 18 s on 4 vCPUs (AMD EPYC).", "r²SCAN single point with exchange couplings (16 atoms, 363 k-points, spin-polarised): 2.1 h on 16 vCPUs (AMD EPYC).", "UppASD, classical Heisenberg Monte Carlo temperature scan with the model's ground state and spin waves (11 spins and 1,976 couplings per cell, supercells of some thousands of spins): 93 s on 16 vCPUs (AMD EPYC).", "Together these used 34 vCPU-hours."]}}